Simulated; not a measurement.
{"series": "Hf on Zn in MgZnO₂", "what_changes": "the dopant's concentration, and with it the shape of its ordered array", "about": "These values are gathered from the members' own records, and the series may have further members that aren't given here. A pair of members is compared in the methods that have both. The methods disagree on it if two put it in opposite orders, each by more than any stated margin, and it's otherwise too close to tell if one is within that margin. Signs are counted likewise. A percentage is null where the mean size is within the margin. Agreement between methods doesn't show that they're right.", "quantities": [{"quantity": "free electrons for each dopant, with holes negative", "methods_and_checks": ["Plane-wave PAW calculations in VASP 6.6.1 (our patched build) of ordered supercells with the undoped lattice, on r²SCAN's structures (with rVV10 in a layered host), with no spin–orbit coupling. Our own script unfolds their bands onto the host's."], "members": [{"member": "3.12% of the Zn sites (6.6×10²⁰ cm⁻³)", "note": "Another site or form lies close, and the other methods might prefer it. In r²SCAN, TASK and LAK its effect on the Fermi level is uncertain.", "r²SCAN": 2.0, "TASK": 2.0, "LAK": 2.0}, {"member": "6.25% of the Zn sites (1.3×10²¹ cm⁻³)", "note": "In HSE06, r²SCAN, TASK and LAK a band edge isn't well defined.", "HSE06": 0.0, "r²SCAN": 0.0, "TASK": 0.0, "LAK": 0.0}, {"member": "12.5% of the Zn sites (2.6×10²¹ cm⁻³)", "note": "Here the host is distorted throughout the cell, which changes its bands too. In HSE06, r²SCAN, TASK and LAK a band edge isn't well defined.", "HSE06": 0.0, "r²SCAN": 0.0, "TASK": 0.0, "LAK": 0.0}], "agreement": {"margin": 0.15, "all methods": {"on_each_member's_sign": {"agree": 1, "disagree": 0, "too_close_to_tell": 2}, "on_each_pair's_order": {"agree": 2, "disagree": 0, "too_close_to_tell": 1}}, "TASK against r²SCAN": {"on_each_member's_sign": {"agree": 1, "disagree": 0, "too_close_to_tell": 2}, "on_each_pair's_order": {"agree": 2, "disagree": 0, "too_close_to_tell": 1}, "mean_difference": 0.0, "mean_absolute_difference_as_percent_of_the_mean_size": 0.0, "mean_absolute_difference_in_changes_between_members_as_percent_of_their_mean_size": 0.0}, "LAK against r²SCAN": {"on_each_member's_sign": {"agree": 1, "disagree": 0, "too_close_to_tell": 2}, "on_each_pair's_order": {"agree": 2, "disagree": 0, "too_close_to_tell": 1}, "mean_difference": 0.0, "mean_absolute_difference_as_percent_of_the_mean_size": 0.0, "mean_absolute_difference_in_changes_between_members_as_percent_of_their_mean_size": 0.0}, "HSE06 against r²SCAN": {"on_each_member's_sign": {"agree": 0, "disagree": 0, "too_close_to_tell": 2}, "on_each_pair's_order": {"agree": 0, "disagree": 0, "too_close_to_tell": 1}, "mean_difference": 0.0, "mean_absolute_difference_as_percent_of_the_mean_size": null, "mean_absolute_difference_in_changes_between_members_as_percent_of_their_mean_size": null}}}, {"quantity": "the gap between the cell's own filled and empty bands, at the undoped lattice, in eV", "methods_and_checks": ["Plane-wave PAW calculations in VASP 6.6.1 (our patched build) of ordered supercells with the undoped lattice, on r²SCAN's structures (with rVV10 in a layered host), with no spin–orbit coupling. Our own script unfolds their bands onto the host's. It's over the k-points that were run, and counts the dopant's own bands. It's negative where they overlap, and isn't given where the carriers are clearly free or a band is partly filled."], "members": [{"member": "3.12% of the Zn sites (6.6×10²⁰ cm⁻³)", "note": "Another site or form lies close, and the other methods might prefer it. In r²SCAN, TASK and LAK its effect on the Fermi level is uncertain."}, {"member": "6.25% of the Zn sites (1.3×10²¹ cm⁻³)", "note": "In HSE06, r²SCAN, TASK and LAK a band edge isn't well defined.", "HSE06": 1.192, "r²SCAN": 0.828, "TASK": 1.219, "LAK": 0.861}, {"member": "12.5% of the Zn sites (2.6×10²¹ cm⁻³)", "note": "Here the host is distorted throughout the cell, which changes its bands too. In HSE06, r²SCAN, TASK and LAK a band edge isn't well defined.", "HSE06": 2.024, "r²SCAN": 1.44, "TASK": 2.149, "LAK": 1.517}], "agreement": {"margin": 0.01, "all methods": {"on_each_member's_sign": {"agree": 2, "disagree": 0}, "on_each_pair's_order": {"agree": 1, "disagree": 0}}, "r²SCAN against HSE06": {"on_each_member's_sign": {"agree": 2, "disagree": 0}, "on_each_pair's_order": {"agree": 1, "disagree": 0}, "mean_difference": -0.474, "mean_absolute_difference_as_percent_of_the_mean_size": 29.5, "mean_absolute_difference_in_changes_between_members_as_percent_of_their_mean_size": 26.4}, "TASK against HSE06": {"on_each_member's_sign": {"agree": 2, "disagree": 0}, "on_each_pair's_order": {"agree": 1, "disagree": 0}, "mean_difference": 0.076, "mean_absolute_difference_as_percent_of_the_mean_size": 4.7, "mean_absolute_difference_in_changes_between_members_as_percent_of_their_mean_size": 11.8}, "LAK against HSE06": {"on_each_member's_sign": {"agree": 2, "disagree": 0}, "on_each_pair's_order": {"agree": 1, "disagree": 0}, "mean_difference": -0.419, "mean_absolute_difference_as_percent_of_the_mean_size": 26.1, "mean_absolute_difference_in_changes_between_members_as_percent_of_their_mean_size": 21.2}}}, {"quantity": "the lattice's mean linear strain over the dopants' density, in Å³", "methods_and_checks": ["r²SCAN in VASP 6.6.1 (our patched build): the stress of an ordered supercell, relaxed at the undoped lattice, over the host's stiffness. Against measured lattices, for 17 dopants in Si, Ge, diamond, GaAs, GaSb and two oxides, the median error in the strain over the dopants' density was 0.25 Å³, or 9%, with every sign right, which passed our check. In those oxides, Nb's in SrTiO₃ was 1% too large, and Sn's in In₂O₃ 37% too small. It has no layered host."], "members": [{"member": "3.12% of the Zn sites (6.6×10²⁰ cm⁻³)", "note": "Another site or form lies close, and the other methods might prefer it. In r²SCAN, TASK and LAK its effect on the Fermi level is uncertain.", "r²SCAN": 5.52}, {"member": "6.25% of the Zn sites (1.3×10²¹ cm⁻³)", "note": "In HSE06, r²SCAN, TASK and LAK a band edge isn't well defined.", "r²SCAN": 4.96}, {"member": "12.5% of the Zn sites (2.6×10²¹ cm⁻³)", "note": "Here the host is distorted throughout the cell, which changes its bands too. In HSE06, r²SCAN, TASK and LAK a band edge isn't well defined.", "r²SCAN": 4.2}]}]}